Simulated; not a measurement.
{"title": "HF breaking the Si–Ge back bond of (*Ge)₂SiF₂, on Si(100)-(2×1), with one F on each dimer atom (after 1 F₂)", "sort": "cleavage of a back bond", "process": "chemical etching, by neutral molecules or atoms in a vacuum, with no ions, light or solvent", "equation": "(*Ge)₂SiF₂ + HF(g) → (*Ge)SiF₃ + *GeH", "notation": "A star marks an atom that is bound to the rest of the solid, a dot a dangling bond, and (g) one molecule or atom in the gas.", "surface": "Si(100)-(2×1), with one F on each dimer atom. Ge took the place of three of the Si atoms that bind the reacting atom to the solid. The surface had already been through (*Ge)₂(*GeF)SiF + F₂(g) → (*Ge)₂SiF₂ + *GeF₂. Each earlier step gave the lowest such product that a search found, whatever its barrier.", "molecules": ["HF, hydrogen fluoride"], "series": [{"series": "A molecule breaks one of a surface atom's bonds (the proton's relay: none; the surface: Si(100)-(2×1), with one F on each dimer atom; the site: 1; the bond: to *Ge (a back bond); the atom's end groups: F₂; the atom's bonds to the solid: 2; the earlier steps: 1 × F₂; the atom's replaced neighbours: 3 Ge)", "what_changes": "the etchant", "here": "HF"}, {"series": "A molecule breaks one of a surface atom's bonds (the etchant: HF; the proton's relay: none; the surface: Si(100)-(2×1), with one F on each dimer atom; the site: 1; the atom's end groups: F₂; the atom's bonds to the solid: 2; the earlier steps: 1 × F₂; the kind of bond: one to the solid)", "what_changes": "the atom's replaced neighbours, and where an atom has unlike bonds the one that breaks", "here": "3 Ge, bond to *Ge (a back bond)"}, {"series": "A molecule breaks one of a surface atom's bonds (the etchant: HF; the proton's relay: none; the surface: Si(100)-(2×1), with one F on each dimer atom; the site: 1; the atom's end groups at first: F; the atom's replaced neighbours: 3 Ge; the kind of bond: one to the solid; the earlier steps' gas: F₂)", "what_changes": "the number of earlier steps on that atom, and where an atom has unlike bonds the one that breaks", "here": "1, (*Ge)₂SiF₂, bond to *Ge (a back bond)"}, {"series": "A molecule breaks one of a surface atom's bonds (the etchant: HX; the proton's relay: none; the surface: Si(100)-(2×1), with one X on each dimer atom; the site: 1; the bond: to *Ge (a back bond); the atom's end groups: X₂; the atom's bonds to the solid: 2; the earlier steps: 1 × X₂; the atom's replaced neighbours: 3 Ge)", "what_changes": "the halogen X", "here": "F"}], "method": {"slab": "The slab was cut from the bulk crystal, with 7 atomic layers and an H-capped back. The lowest 2 layers and their H are held. For this record DFT relaxed all but the 32 held atoms of the slab's 82 (Ge₃Si₅₃H₁₆F₁₀), in a periodic cell of 10.87 by 10.87 Å at 90° (1.18 nm²) that is 25 Å high.", "dft": "Plane-wave PAW DFT, with a cutoff of 570 eV (around which the plane waves fade out), a 2×2 mesh of k-points shifted from Γ by 0.5 and 0.5 of a step, Gaussian smearing of 0.01 eV and a dipole correction. Each gas is one molecule in a box, at the same cutoff. Structures were converged on r²SCAN+rVV10's own forces, to 0.03 eV/Å unless a doubt says otherwise, by our optimiser, in which a learned potential only chooses the next point. Each energy is then a single point with a search for lower electronic states, magnetic ones included. The values in HSE06-D3(BJ), rev-vdW-DF2 and RPBE are such single points on r²SCAN+rVV10's structures, and not those methods' own minima or saddles. RPBE has no dispersion term, so can put a state that dispersion binds, as it does a large adsorbed molecule, far too high.", "search": "Paths were searched with the potential PET-MAD (PET-MAD-S 1.6, learned from r²SCAN without spin), with D3(BJ) added. From 2 choices of reacting atoms it relaxed 103 poses with the bonds half made, tried to climb from 9 of them to saddles, and drove the bonds from 10 other starts, and found 18 paths, repeats included. 2 of the lowest paths were then tried in DFT. The record gives one that runs downhill from the gas if there is one, and otherwise the lowest, preferring those without side reactions. Each saddle has a negative curvature in DFT, and was followed down on both sides. A lower path, or another reaction altogether, may exist. Any barrier between the gas and the path's start wasn't searched for in DFT. Beside those counts, a second search from 26 new starts, with another learned potential, offered DFT one further path. The lowest product was also sought by a second search, from new starts.", "clusters": "A value “on a cluster” is the slab's in HSE06-D3(BJ), plus the named method's less HSE06-D3(BJ)'s on H16F4Ge3Si6, which is cut from each structure around the reacting atoms, with H on its 15 cut bonds. A gas is its own cluster. Those runs are the DFT code's, all-electron and scalar-relativistic, with the functionals in x2c-TZVPPall with added diffuse functions, and with no counterpoise correction. Whatever the cluster leaves out, such as most of a molecule's binding by dispersion, stays the hybrid's. As a test of the cut, the change from r²SCAN+rVV10 to HSE06-D3(BJ) in the barrier differs by 0.06 eV between cluster and slab, or 5% of that value.", "zero_point_terms": "They are harmonic, from the vibrations of 10 atoms at and around the reacting bonds, with all the others held.", "warnings": "The optimiser's points go through the program's interface for dynamics, which can warn of a trajectory's energy whenever the search jumps to an unrelated structure. A real change of electronic state at a given structure shows against its single point, and is then listed as a doubt."}, "known_errors": ["Where 17 saddles from the same search were set against experiments, mostly for small molecules on silicon and metals, r²SCAN+rVV10's energy from the gas was off by 0.38 eV on average (70% of their mean size), and too low in 16. Against seven measured activation energies of eliminations from silanes, halodisilanes and germanes in the gas, r²SCAN+rVV10 with zero-point terms was off by 0.18 eV on average (8%), and missed our mark on the changes between like reactions (0.28 eV off, or about 100% of their mean size). On those molecules ωB97M-V (7%) and CCSD(T) (5%) met our marks. The highest step of one atom's removal didn't predict the measured activation energies of eight whole etches of Si and SiO₂, and missed our mark. Three of those, all by halogens or their atoms, had a stage for which no path to a stable product was found, and the other five were off by 0.8 eV on average (about 80%).", "In a random 44 steps with a whole barrier, a harder search from another seed moved that by a mean 0.04 eV (3%), and lowered no highest saddle by over 0.05 eV, but in two it found only a barrier 0.3 or 0.5 eV (5 or 48%) higher. Of eight with a partial or stray path, it lowered one by 1.05 eV (75% of those barriers' mean). Of 11 with no barrier, it gave a saddle in one. ", "Energies are electronic ones, extrapolated to no smearing, with no zero-point, thermal or entropy terms and no spin–orbit coupling. They hold for this slab and coverage, and the slab's size wasn't varied for this case.", "A surface that earlier steps prepared may not be in its lowest form. "], "reacting_bonds": {"mechanism_searched": "The reacting Si atom gains F, and the Ge atom from which it parts gains H.", "site_and_mechanism": "directly", "bonds_to_form": ["Si49–F83", "Ge41–H84"], "bonds_to_break": ["F83–H84", "Si49–Ge41"]}, "outcome": "One saddle was found on the path.", "values": [{"quantity": "barrier", "definition": "The energy of the saddle less that of the path's start.", "eV": {"r²SCAN+rVV10": 1.21, "HSE06-D3(BJ)": 1.35, "rev-vdW-DF2": 1.18, "RPBE": 1.22, "ωB97M-V on a cluster": 1.33}, "agreement": "The slab's 3 methods with dispersion span 0.17 eV, or 14% of r²SCAN+rVV10's value.", "zero_point_term_to_add_eV": {"r²SCAN+rVV10": -0.11}}, {"quantity": "saddle's energy from the gas", "definition": "The energy of the saddle less that of the reactants apart. It's negative where the saddle lies below the gas's level.", "eV": {"r²SCAN+rVV10": 0.85, "HSE06-D3(BJ)": 1.1, "rev-vdW-DF2": 0.91, "RPBE": 1.3, "ωB97M-V on a cluster": 1.04}, "agreement": "The slab's 3 methods with dispersion agree on the sign, and span 0.25 eV, or 29% of r²SCAN+rVV10's value. RPBE, without dispersion, has the same sign as r²SCAN+rVV10.", "zero_point_term_to_add_eV": {"r²SCAN+rVV10": -0.04}}, {"quantity": "reverse barrier", "definition": "The energy of the saddle less that of the path's end.", "eV": {"r²SCAN+rVV10": 1.98, "HSE06-D3(BJ)": 1.98, "rev-vdW-DF2": 1.85, "RPBE": 1.87, "ωB97M-V on a cluster": 2.13}, "agreement": "The slab's 3 methods with dispersion span 0.13 eV, or 7% of r²SCAN+rVV10's value.", "zero_point_term_to_add_eV": {"r²SCAN+rVV10": -0.07}}, {"quantity": "largest rise", "definition": "Each method's own largest rise from one state to a later one, between the reactants and the products, among the states that it calculated. In r²SCAN+rVV10 it's from the path's start to the saddle.", "eV": {"r²SCAN+rVV10": 1.21, "HSE06-D3(BJ)": 1.35, "rev-vdW-DF2": 1.18, "RPBE": 1.3, "ωB97M-V on a cluster": 1.33}, "agreement": "The slab's 3 methods with dispersion span 0.17 eV, or 14% of r²SCAN+rVV10's value.", "zero_point_term_to_add_eV": {"r²SCAN+rVV10": -0.11}}, {"quantity": "adsorption energy", "definition": "The energy of the path's start less that of the reactants apart. It's negative where the gas binds, before it reacts. Only places near the reacting sites were searched.", "eV": {"r²SCAN+rVV10": -0.37, "HSE06-D3(BJ)": -0.25, "rev-vdW-DF2": -0.27, "RPBE": 0.08, "ωB97M-V on a cluster": -0.29}, "agreement": "The slab's 3 methods with dispersion agree on the sign, and span 0.12 eV, or 32% of r²SCAN+rVV10's value. RPBE, without dispersion, has the opposite sign to r²SCAN+rVV10.", "zero_point_term_to_add_eV": {"r²SCAN+rVV10": 0.06}}, {"quantity": "reaction energy", "definition": "The energy of the path's end less that of the reactants apart. It's negative where the step releases energy. The product is the minimum in which this path ends, and may not be the lowest.", "eV": {"r²SCAN+rVV10": -1.13, "HSE06-D3(BJ)": -0.88, "rev-vdW-DF2": -0.94, "RPBE": -0.57, "ωB97M-V on a cluster": -1.09}, "agreement": "The slab's 3 methods with dispersion agree on the sign, and span 0.25 eV, or 22% of r²SCAN+rVV10's value. RPBE, without dispersion, has the same sign as r²SCAN+rVV10.", "zero_point_term_to_add_eV": {"r²SCAN+rVV10": 0.03}}], "rate_constants": {"about": "log₁₀ of rates in s⁻¹ over one saddle at one site, by harmonic transition-state theory. Each takes its method's energies, and r²SCAN+rVV10's quantum vibrations of the atoms that the zero-point terms cover, with those under 50 cm⁻¹ raised to that. The spread is that of the methods with dispersion. It isn't the whole error, since tunnelling, other paths, anharmonic motion and the other atoms' entropy are left out. None is given where a barrier is too low for the theory, or from a molecule that the method binds by under 3kT. They haven't been checked against measurements, and aren't rates of growth or etching.", "tables": [{"of": "From the gas over the saddle. It's for a free site and an ideal gas at 1 Torr, and holds while adsorbed molecules mostly desorb again. None is given where they would mostly fill the site.", "rates": [{"celsius": 25, "log10_per_second": {"r²SCAN+rVV10": -10.9, "HSE06-D3(BJ)": -15.2, "rev-vdW-DF2": -12.0, "RPBE": -18.6, "ωB97M-V on a cluster": -14.1}, "spread_in_decades": 4.3}, {"celsius": 250, "log10_per_second": {"r²SCAN+rVV10": -5.2, "HSE06-D3(BJ)": -7.7, "rev-vdW-DF2": -5.9, "RPBE": -9.6, "ωB97M-V on a cluster": -7.1}, "spread_in_decades": 2.5}, {"celsius": 600, "log10_per_second": {"r²SCAN+rVV10": -2.1, "HSE06-D3(BJ)": -3.6, "rev-vdW-DF2": -2.5, "RPBE": -4.8, "ωB97M-V on a cluster": -3.2}, "spread_in_decades": 1.5}]}, {"of": "From the path's start over the saddle. The molecule can desorb instead, so this doesn't rank gases by how readily they react.", "rates": [{"celsius": 25, "log10_per_second": {"r²SCAN+rVV10": -6.7, "HSE06-D3(BJ)": -9.0, "rev-vdW-DF2": -6.2, "RPBE": null, "ωB97M-V on a cluster": -8.7}, "spread_in_decades": 2.8}, {"celsius": 250, "log10_per_second": {"r²SCAN+rVV10": 1.2, "HSE06-D3(BJ)": -0.1, "rev-vdW-DF2": 1.5, "RPBE": null, "ωB97M-V on a cluster": 0.1}, "spread_in_decades": 1.6}, {"celsius": 600, "log10_per_second": {"r²SCAN+rVV10": 5.4, "HSE06-D3(BJ)": null, "rev-vdW-DF2": null, "RPBE": null, "ωB97M-V on a cluster": null}}]}, {"of": "Backwards from the path's end over the saddle.", "rates": [{"celsius": 25, "log10_per_second": {"r²SCAN+rVV10": -20.0, "HSE06-D3(BJ)": -20.1, "rev-vdW-DF2": -17.8, "RPBE": -18.3, "ωB97M-V on a cluster": -22.6}, "spread_in_decades": 4.8}, {"celsius": 250, "log10_per_second": {"r²SCAN+rVV10": -6.1, "HSE06-D3(BJ)": -6.1, "rev-vdW-DF2": -4.8, "RPBE": -5.0, "ωB97M-V on a cluster": -7.5}, "spread_in_decades": 2.7}, {"celsius": 600, "log10_per_second": {"r²SCAN+rVV10": 1.4, "HSE06-D3(BJ)": 1.4, "rev-vdW-DF2": 2.2, "RPBE": 2.0, "ωB97M-V on a cluster": 0.6}, "spread_in_decades": 1.6}]}]}, "notes": ["A separate search over sites and conformers found no product of this equation alone that lies more than 0.05 eV below this path's."], "states": {"about": "All of these are r²SCAN+rVV10's, unless a key names another method. An atom's number is its place in the cell, and a bonded neighbour is any atom within about 1.3 times the sum of the covalent radii, which at a saddle can be a mere contact. Energies count from the surface before the step, with any arriving gas far away. An imaginary wavenumber is from DFT's curvature along a direction that the optimiser's model gave, so its size is a lower limit. Stiff vibrations are the harmonic ones above 1300 cm⁻¹, of the atoms around the reacting bonds alone. Bader's charges are left out where their basins were doubtful, and on a slab with covalent bonds between like atoms, where their signs can mislead. Löwdin's are on another scale, and are too positive by the electrons that their orbitals miss, as their mean shows. A slab's gap and edges are those of the whole thin slab at its k-points, surface states and underside included, so they aren't the material's own. Those points omit Γ, so they can overstate even the slab's gap, and serve only to compare states. Where a molecule has no bound empty level, its LUMO is a state of its box. The dipole is the whole cell's, and is positive where its positive end is on top.", "in_order": [{"state": "the surface before the step", "is": "a minimum", "lengths_Å": {"Si49–Ge41": 2.37}, "bonded_neighbours_Å": {"Ge41": "Si49 2.37, Si50 2.39, Si37 2.39, Si34 2.40", "Si49": "F81 1.58, F73 1.60, Ge48 2.37, Ge41 2.37"}, "loewdin_charges_e": {"Ge41": -0.22, "Si49": 1.3, "mean of all atoms": 0.04}, "gap_eV": {"r²SCAN+rVV10": 1.44, "HSE06-D3(BJ)": 1.89}, "band_edges_from_the_vacuum_eV": {"r²SCAN+rVV10": {"highest_filled": -6.83, "lowest_empty": -5.39}, "HSE06-D3(BJ)": {"highest_filled": -7.21, "lowest_empty": -5.32}}, "dipole_e_Å": -1.12}, {"state": "the arriving gas", "is": "a molecule of HF", "lengths_Å": {"F83–H84": 0.92}, "stiff_vibrations_per_cm": [4095], "bonded_neighbours_Å": {"F83": "H84 0.92", "H84": "F83 0.92"}, "loewdin_charges_e": {"F83": -0.46, "H84": 0.53, "mean of all atoms": 0.04}, "homo_lumo_gap_eV": {"r²SCAN+rVV10": 9.73, "HSE06-D3(BJ)": 10.74}}, {"state": "the path's start", "is": "a minimum", "energy_eV": -0.37, "lengths_Å": {"Si49–F83": 3.03, "Ge41–H84": 3.41, "F83–H84": 0.93, "Si49–Ge41": 2.38}, "stiff_vibrations_per_cm": [3884], "bonded_neighbours_Å": {"Ge41": "Si49 2.38, Si50 2.39, Si37 2.40, Si34 2.41", "Si49": "F81 1.58, F73 1.60, Ge48 2.37, Ge41 2.38", "F83": "H84 0.93", "H84": "F83 0.93"}, "loewdin_charges_e": {"Ge41": -0.19, "Si49": 1.3, "F83": -0.45, "H84": 0.51, "mean of all atoms": 0.04}, "gap_eV": {"r²SCAN+rVV10": 1.44, "HSE06-D3(BJ)": 1.89}, "dipole_e_Å": -0.98}, {"state": "the saddle", "is": "a saddle", "energy_eV": 0.85, "lengths_Å": {"Si49–F83": 1.8, "Ge41–H84": 1.89, "F83–H84": 1.1, "Si49–Ge41": 2.86}, "angles_deg": {"H84–F83–Si49": 86, "Ge41–Si49–F83": 74, "F83–H84–Ge41": 155, "Si49–Ge41–H84": 45}, "imaginary_wavenumber_per_cm": 606, "stiff_vibrations_per_cm": [1579], "bonded_neighbours_Å": {"Ge41": "H84 1.89, Si37 2.39, Si34 2.40, Si50 2.41, Si49 2.86", "Si49": "F81 1.59, F73 1.61, F83 1.80, F82 2.22, Ge48 2.40, Ge41 2.86", "F83": "H84 1.10, Si49 1.80", "H84": "F83 1.10, Ge41 1.89"}, "loewdin_charges_e": {"Ge41": -0.29, "Si49": 1.53, "F83": -0.34, "H84": 0.34, "mean of all atoms": 0.04}, "gap_eV": {"r²SCAN+rVV10": 1.19, "HSE06-D3(BJ)": 1.6}, "dipole_e_Å": -1.09, "other_bonds_since_the_reactants": "Si49–F82 formed"}, {"state": "the path's end", "is": "a minimum", "energy_eV": -1.13, "lengths_Å": {"Si49–F83": 1.59, "Ge41–H84": 1.53, "F83–H84": 2.4, "Si49–Ge41": 3.75}, "stiff_vibrations_per_cm": [2063], "bonded_neighbours_Å": {"Ge41": "H84 1.53, Si50 2.36, Si37 2.37, Si34 2.40", "Si49": "F81 1.56, F73 1.58, F83 1.59, Ge48 2.37", "F83": "Si49 1.59", "H84": "Ge41 1.53"}, "loewdin_charges_e": {"Ge41": 0.0, "Si49": 1.71, "F83": -0.47, "H84": -0.05, "mean of all atoms": 0.04}, "gap_eV": {"r²SCAN+rVV10": 1.54, "HSE06-D3(BJ)": 1.99}, "dipole_e_Å": -1.13}]}, "structures": {"about": "Positions in Å of the reacting groups and the atoms that hold them, with the vacuum along +z. The minima and saddles are r²SCAN+rVV10's. The slab is periodic in its plane, so two bonded atoms may be printed a cell apart.", "the path's start": "Si34 2.72 8.19 12.45; Si37 5.41 5.41 12.29; Ge41 4.14 6.79 13.79; Ge48 1.38 3.99 13.75; Si49 2.53 5.60 15.07; Si50 6.02 7.68 14.97; F73 1.31 6.59 15.36; F81 3.03 5.14 16.49; F82 4.89 3.26 16.40; F83 3.05 8.31 16.33; H84 3.86 8.40 16.79", "the saddle": "Si34 2.72 8.16 12.47; Si37 5.41 5.41 12.31; Ge41 4.09 6.72 13.81; Ge48 1.39 4.01 13.80; Si49 2.37 5.28 15.58; Si50 6.00 7.71 14.89; F73 1.36 6.53 15.56; F81 1.88 4.41 16.81; F82 4.12 3.92 15.68; F83 3.54 6.15 16.63; H84 3.97 6.53 15.68", "the path's end": "Si34 2.69 8.14 12.45; Si37 5.50 5.43 12.21; Ge41 4.20 6.75 13.69; Ge48 1.28 4.00 13.83; Si49 1.46 5.31 15.80; Si50 5.97 7.65 14.98; F73 -0.05 5.34 16.26; F81 2.33 4.75 16.97; F82 4.69 3.55 16.22; F83 1.83 6.84 15.61; H84 3.55 5.61 14.47"}, "run_times": ["r²SCAN+rVV10 relaxation, with the learned potential PET-MAD choosing the steps, 8 runs (80 to 84 atoms): 29 to 118 s each on 16 vCPUs (AMD EPYC, Intel Xeon).", "r²SCAN+rVV10 single point, with a search for lower electronic states, 11 runs (80 to 84 atoms): 52 to 139 s each on 16 vCPUs (AMD EPYC, Intel Xeon).", "search for the lowest product with the learned potential PET-MAD and D3(BJ), 2 runs (82 to 84 atoms): 181 to 293 s each on 16 vCPUs (AMD EPYC).", "r²SCAN+rVV10 relaxation of a molecule in the DFT code, with the learned potential PET-MAD choosing the steps, 2 runs (2 atoms): 11 to 16 s each on 8 vCPUs (AMD EPYC).", "r²SCAN+rVV10 single point of a molecule in the DFT code, with a search for lower electronic states, 2 runs (2 atoms): 17 to 18 s each on 8 vCPUs (AMD EPYC).", "relaxations with the learned potential PET-MAD and D3(BJ) (82 atoms): 124 s on 8 vCPUs (AMD EPYC).", "search for the step's paths with the learned potential PET-MAD and D3(BJ) (84 atoms): 1,157 s on 16 vCPUs (AMD EPYC).", "starts for a second search with the learned potential PET-MAD and D3(BJ) (84 atoms): 258 s on 8 vCPUs (AMD EPYC).", "searches for saddles and their ends with a learned potential, and not DFT (84 atoms): 17 s on one shared H100.", "single points on a second search's paths with the learned potential PET-MAD and D3(BJ) (84 atoms): 31 s on 4 vCPUs (Intel Xeon).", "r²SCAN+rVV10 search for saddles and their ends in the DFT code, with the learned potential PET-MAD choosing the steps (84 atoms): 419 s on 16 vCPUs (AMD EPYC).", "first guesses at the step's saddles with the learned potential PET-MAD and D3(BJ) (84 atoms): 254 s on 16 vCPUs (Intel Xeon).", "relaxations with a learned potential, and not DFT (84 atoms): 29 s on one shared H100.", "checks of the proposed structures with the learned potential PET-MAD and D3(BJ) (84 atoms): 11 s on 8 vCPUs (Intel Xeon).", "rev-vdW-DF2 single point of a molecule in the DFT code, with a search for lower electronic states (2 atoms): 9 s on 8 vCPUs (AMD EPYC).", "RPBE single point of a molecule in the DFT code, with a search for lower electronic states (2 atoms): 6 s on 8 vCPUs (AMD EPYC).", "HSE06-D3(BJ) single point of a molecule in the DFT code, with a search for lower electronic states (2 atoms): 12 s on 8 vCPUs (AMD EPYC).", "rev-vdW-DF2 single point, with a search for lower electronic states (82 atoms): 83 s on 16 vCPUs (AMD EPYC).", "RPBE single point, with a search for lower electronic states (82 atoms): 38 s on 16 vCPUs (AMD EPYC).", "HSE06-D3(BJ) single point, with a search for lower electronic states (82 atoms): 15 s on one H200.", "rev-vdW-DF2 single points on 3 structures in the DFT code, with a search for lower electronic states (84 atoms): 426 s on 16 vCPUs (Intel Xeon).", "RPBE single points on 3 structures in the DFT code, with a search for lower electronic states (84 atoms): 160 s on 16 vCPUs (AMD EPYC).", "HSE06-D3(BJ) single points on 3 structures in the DFT code, with a search for lower electronic states (84 atoms): 41 s on one H200.", "r²SCAN+rVV10 force constants by finite differences in the DFT code, 4 runs (82 to 84 atoms): 409 to 1,155 s each on 16 vCPUs (AMD EPYC, Intel Xeon).", "r²SCAN+rVV10 force constants by finite differences in the DFT code (2 atoms): 25 s on 8 vCPUs (AMD EPYC).", "single points of a molecule or a capped cluster in HSE06-D3(BJ), ωB97M-V, r²SCAN+rVV10, in a triple-zeta basis, in the DFT code, 5 runs (2 to 29 atoms): 3 to 68 s each on 8 vCPUs (AMD EPYC)."]}